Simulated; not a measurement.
{"formula": "Mg2InOsO6", "space_group": "R3", "property": "band gap", "method": {"name": "HSE06, without phonons or spin–orbit coupling", "program": "dft", "known_error": "In our one test on a magnet of a 4d or 5d metal HSE06's gap was about 2 eV wider than the measured one, and in 44 magnetic insulators of 3d metals it missed by 0.7 eV on average."}, "notes": ["Whether the gap is direct is judged in the zone of the magnetic cell, which is twice as large as the crystal's primitive cell and folds its bands.", "Excitations within a partly filled d shell can absorb light far below this gap.", "Spin–orbit coupling, which is left out, may change this gap.", "The remaining notes are on the crystal's structure and ground state.", "The magnetic orders were compared without spin–orbit coupling, which is strong on Os, and can change which is lowest.", "r²SCAN can choose the wrong magnetic order, or give one to a crystal that really has none."], "values": {"band_gap_eV": 2.53, "gap_type": "indirect", "least_direct_gap_eV": 2.61, "band_gap_with_spin_orbit_eV": null}, "structure": {"cell": {"a": 5.219, "c": 14.04}, "sites": [["Mg", "3a", 0, 0, 0], ["Mg", "3a", 0, 0, 0.4934], ["In", "3a", 0, 0, 0.2091], ["Os", "3a", 0, 0, 0.6979], ["O", "9b", 0.0103, 0.7147, 0.6061], ["O", "9b", 0.0265, 0.339, 0.7664]], "relaxed_in": "r²SCAN", "starting_structure": "a calculated one from the Alexandria database"}, "ground_state": {"method": "r²SCAN", "program": "dft", "energy_above_hull_meV_per_atom": 33, "band_gap_eV": 1.31, "band_gap_with_spin_orbit_eV": 1.15, "magnetic_order": "antiferromagnetic"}, "notes_on_the_results": {"notes": ["HSE06 with spin–orbit coupling isn't set up here for magnets. The change that the coupling makes in r²SCAN would leave a gap of 2.37 eV, but what it does to this partly filled shell there needn't hold in HSE06."]}, "run_times": {"this_property": ["HSE06 single point with band energies (20 atoms, 32 k-points, bands at 1 k-point, spin-polarised): 58 s on 16 vCPUs (Intel Xeon)."]}}